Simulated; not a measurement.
{"formula": "Ge", "space_group": "Fd-3m", "property": "point defect", "of": {"defect": "interstitial Ge"}, "method": {"name": "r²SCAN supercell at one k-point, searched from several starting structures in PBEsol, corrected for its size, and set against HSE06's band edges", "program": "VASP 6.6.1, with our DFT code for the band edges and the permittivity, and pydefect 0.10.1 for the correction", "known_error": "This sort of defect wasn't checked systematically, but donors' levels deeper than 0.1 eV were 0.4 eV from measured ones on average, and anion vacancies' 0.6 eV; formation energies were 0.5 eV off for Schottky and Frenkel pairs, nearly all in halides, and a like calculation of neutral oxygen vacancies was 0.8 eV off."}, "notes": ["Each charge's spin was chosen in PBEsol, at a k-point that splits degenerate levels, so a higher one may be the true one. Only its likeliest places were calculated, so a lower one may have been missed. Only the nearest neighbours are listed, so longer bonds may be left out."], "caution": "Some of these results are doubtful; see the notes after them.", "values": {"host_band_gap_eV": 1.42, "stable_charges": [2, 0], "further_charges_may_be_stable": true, "transition_levels": [{"charges": "+2/0", "above_valence_band_eV": 1.08, "below_conduction_band_eV": 0.34}], "formation_energy_with_fermi_level_at_valence_band_top_eV": {"+2": 0.43, "+1": 1.69, "0": 2.59}, "formation_energy_with_fermi_level_in_mid_gap_eV": 1.85, "growth_for_these_energies": {"favours_the_defect": "most", "chemical_potentials_from_elements_at_0_K_eV": {"Ge": 0.0}, "in_equilibrium_with": ["elemental Ge"]}, "capture_of_a_carrier": {"charge_before": 0, "captures": "hole", "zero_phonon_line_eV": 0.9, "relaxation_energy_eV": 0.76, "mean_phonon_energy_meV": null, "huang_rhys_factor": null, "classical_barrier_to_nonradiative_capture_eV": null, "emission_peak_if_radiative_eV": null, "emission_width_at_300_K_eV": null}}, "structure": {"origin_choice": 2, "cell": {"a": 15.249}, "sites": [["Ge", "8a", 0.125, 0.125, 0.125], ["Ge", "32e", 0.2169, 0.2169, 0.2169], ["Ge", "96g", 0.0674, 0.0674, 0.3704]], "relaxed_in": "r²SCAN", "starting_structure": "a calculated one from the Materials Project"}, "ground_state": {"method": "r²SCAN", "program": "our DFT code", "energy_above_hull_meV_per_atom": 45, "magnetic_order": "none"}, "notes_on_the_results": {"notes": ["Charges from +4 to 0 were calculated, in a supercell of 68 atoms whose images lie 10.8 Å apart. There, at one mean-value k-point, away from Γ, VASP relaxed 19 defect structures with PBEsol, and then, with r²SCAN, the best at each charge that the defect held. A relaxation stops, often at its first step in the second functional, once it is predicted to gain under 4 meV more in the first or 8 meV in the second, and that gain is counted. One that runs out of steps may have up to 50 meV left. The size correction (after Kumagai and Oba) uses a static permittivity of 11.6.", "Aligned by the mean electrostatic potential, HSE06's valence-band top lies 0.13 eV below r²SCAN's, and its conduction-band bottom 0.21 eV above r²SCAN's, whose gap is 1.07 eV with the supercell's settings. Unless it is said below, a deep level stays put while those edges move, so its depth changes by that edge's shift.", "The level (+2/0) takes more than one electron at once (negative U), and there the charge +1 lies 0.18 eV higher.", "At a charge of +2, it has 6 Ge at 2.74 to 2.86 Å. At a charge of 0, it has 4 Ge at 2.44 to 2.70 Å, and one Ge atom has moved 1.6 Å away from it.", "These energies put the crystal 45 meV per atom above its competing phases of other formulas, so it is taken as level with them, which narrows the chemical potentials' range or fixes them.", "At a charge of 0 the defect can capture a hole from the valence-band top, which frees 0.90 eV. The atoms then rearrange, by 49.6 amu^½ Å in mass-weighted distance, and give 0.76 eV to phonons, so the emission peaks at 0.14 eV. An atom moves by 1.5 Å or more, so that distance is too long if a like site lies nearer. By the forces that set off that motion, the phonons' mean energy is 6 meV, and so the Huang–Rhys factor is 136. That makes the band 0.15 eV wide at half its height in the cold, and 0.47 eV at 300 K. The two states' parabolas cross 0.01 eV up, which is the classical barrier to capture without light. Any error in HSE06's gap passes into these energies. This capture is at the level (+1/0), 0.90 eV above the valence-band top and 0.52 eV below the conduction-band bottom. That isn't among the levels above, since the state at a charge of +1 misses being stable by 0.18 eV where it comes nearest. In that state, with one unpaired electron and 35% of the atoms' spin on one Ge, it has 6 Ge at 2.81 to 2.98 Å. One pair of parabolas doesn't describe so long a move, so the phonons' energy, the Huang–Rhys factor and the barrier can't be trusted. By these energies so much of what the capture frees goes to phonons that it would hardly give light, so its peak and width are only for information. In our tests in GaN, this method's emission peaks were 0.15 to 0.9 eV too low.", "No run was made at a negative charge, since the search stops where PBEsol shows no level of the defect's own for more electrons, so such a state isn't ruled out.", "The remaining notes are on the crystal's structure and ground state.", "Another structure of this formula, a measured one (COD 9011999) in space group Fd-3m too but with its atoms arranged differently, lies 44 meV per atom below the crystal.", "At its size, the gap in r²SCAN is typically 20 to 40% too narrow, by our tests, and can be under half the real one."]}, "run_times": {"this_property": ["Our DFT code, r²SCAN single point (34 atoms, 16 k-points): 17 s on 4 vCPUs (AMD EPYC).", "Our DFT code, HSE06 single point with band energies (34 atoms, 16 k-points, bands at 1 k-point): 1.9 min on 32 vCPUs (AMD EPYC).", "Our DFT code, r²SCAN single point with band energies (34 atoms, 3×3×3 k-mesh, bands at 4 k-points): 10 s on 16 vCPUs (AMD EPYC).", "Our DFT code, r²SCAN DFPT Γ-point phonons, permittivity and Born charges with their ground state (34 atoms, 3×3×3 k-mesh, 4×4×4 k-mesh for the density and further k-points of its own for the field's response): 4.8 min on 16 vCPUs (AMD EPYC).", "pydefect, finite-size charge corrections, 17 runs: 2 to 3 s each on 4 vCPUs (AMD EPYC), summing to 46 s.", "Its runs, timed or not, include those on the perfect crystal, and any on an element, but not those behind its hull of competing phases."]}}